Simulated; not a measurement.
{"formula": "Ba2SrRhO6", "space_group": "Fm-3m", "property": "dielectric response", "method": {"name": "r²SCAN finite displacements for the vibrations and the Born charges, by forces and Berry phases, and HSE06 perturbation theory for the electronic permittivity, at 0 K, in its magnetic order and averaged over that order's domains", "program": "our DFT code", "known_error": "In our tests of this method on magnetic insulators in which HSE06 gave a value, most of them with a U, the electronic permittivity was typically 5% from the measured one (12 crystals, whose mean errors reached 10%), and the static one typically 7% (15, many measured at room temperature, whose mean errors reached 21%), but no tested crystal had a moment on a 4d or 5d metal."}, "notes": ["Perturbation theory here doesn't take r²SCAN with spin, so the electronic permittivity is HSE06's, on the same structure.", "The indices and the reflectance, at normal incidence, hold well below the gap and above the vibrations, and the polarisability is by Clausius and Mossotti's relation.", "Tensors have x along a and y in the plane of a and b, and a Born tensor is that of the atom at its site's listed position, with a row for each direction of the field.", "The listed frequencies are harmonic, at Γ and transverse, with each degenerate set given once, and a negative one is imaginary. Stability away from Γ wasn't calculated.", "The remaining notes are on the crystal's structure and ground state.", "r²SCAN can choose the wrong magnetic order, or give one to a crystal that really has none."], "caution": "Some of these results are doubtful; see the notes after them.", "values": {"static_permittivity": null, "electronic_permittivity": 5.38, "ionic_permittivity": null, "refractive_index": 2.32, "principal_refractive_indices": [2.319, 2.319, 2.319], "birefringence": 0.0, "reflectance_below_the_gap": 0.158, "electronic_polarisability_Å3_per_formula_unit": 22.1, "static_permittivity_tensor": null, "electronic_permittivity_tensor": [[5.38, 0, 0], [0, 5.38, 0], [0, 0, 5.38]], "born_charges_e": [{"site": "Ba", "mean": 2.75}, {"site": "Sr", "mean": 3.9}, {"site": "Rh", "mean": 6.33}, {"site": "O", "mean": -2.62, "tensor": [[-4.27, 0, 0], [0, -1.8, 0], [0, 0, -1.8]]}], "infrared_active_frequencies_cm-1": [73, 195, 338, 602], "permittivity_that_each_adds": null, "other_optical_frequencies_cm-1": [-109, 79, 183, 357, 496, 743], "highest_polar_longitudinal_frequency_cm-1": 723}, "structure": {"cell": {"a": 8.545}, "sites": [["Ba", "8c", 0.25, 0.25, 0.25], ["Sr", "4a", 0, 0, 0], ["Rh", "4b", 0.5, 0.5, 0.5], ["O", "24e", 0.2759, 0, 0]], "relaxed_in": "r²SCAN", "starting_structure": "a calculated one from the Alexandria database"}, "ground_state": {"method": "r²SCAN", "program": "our DFT code", "energy_above_hull_meV_per_atom": 10, "magnetic_order": "antiferromagnetic"}, "repeats": [{"of": "the dielectric response", "report": ["Where the record gives no value, any figure that this repeat has for it isn't a value either.", "The electronic permittivity wasn't repeated. The repeat of the ions' part gave nothing. In r²SCAN the least direct gap is only 0.45 eV, and under 1 eV VASP's response needs more k-points than we give it time for.", "The Born charges weren't repeated either, so only the lowest and highest transverse frequencies count as repeated.", "VASP calculated the vibrations at Γ from displacements in r²SCAN, for the crystal as our DFT code relaxed it, in its magnetic order and averaged over that order's domains.", "Optical vibrations at Γ in cm⁻¹, each with the element that has the largest share of its kinetic energy: 108i (×3, 100% O), 73 (×3, 49% Ba), 80 (×3, 99% Ba), 186 (×3, 100% O), 195 (×3, 73% Sr), 339 (×3, 52% Rh), 358 (×3, 99% O), 496 (×2, 100% O), 603 (×3, 90% O), 745 (100% O). In a polar crystal these are the transverse frequencies.", "An imaginary frequency means that in r²SCAN the crystal would distort along that vibration. Moving the atoms along the vibration at 108i cm⁻¹ would lower the space group to I4/m, R-3 or C2/m, or further, depending on how its components are combined."]}], "notes_on_the_results": {"notes": ["The static permittivity is too unsure to count as a result. A vibration at Γ is imaginary, at 109i cm⁻¹, so in r²SCAN the crystal would distort, unless zero-point motion or heat holds it. The ions' response holds only at a minimum. Moving the atoms along the vibration at 109i cm⁻¹ would lower the space group to I4/m, R-3 or C2/m, or further, depending on how its components are combined. As calculated, the static permittivity would be 38.5.", "The lowest optical vibration's kinetic energy is 100% O, and the highest one's 100% O.", "Where the gap without exact exchange is narrow or closed, as it is here, HSE06's electronic permittivity can be far off.", "Whether it has a gap depends on its magnetic state, since it is a metal in at least one other that was tried.", "The structure's symmetry forbids piezoelectricity.", "A comparison in PBEsol, with a U of 3.5 eV on Rh, on the crystal relaxed again, gave no result. In PBEsol+U the least direct gap is only 0.18 eV, under our limit of 0.3 eV, below which the response to a field may not be converged. That relaxation, and any run in PBEsol with phonons or Berry phases, count in this record's times, but not in its values.", "The remaining notes are on the crystal's structure and ground state.", "The crystal lies 10 meV per atom above another structure of this formula, one from Alexandria in space group P2_1/c.", "Without a U, the gap in r²SCAN of a compound with moments on an open d shell can be several times too narrow.", "The ground state leaves out spin–orbit coupling, which is strong on Rh, and can change or remove the moments, and with them the order and any gap."]}, "run_times": {"this_property": ["Our DFT code, r²SCAN finite-difference Γ-point phonons with their ground state (20 atoms, 108 k-points, spin-polarised): 3.7 min on 16 vCPUs (Intel Xeon).", "Our DFT code, r²SCAN single point with Berry-phase polarisation, 13 runs (20 atoms, 180 k-points, spin-polarised): 10 to 94 s each on 16 vCPUs (Intel Xeon), summing to 8.3 min.", "Our DFT code, HSE06 single point (20 atoms, 36 k-points, spin-polarised): 43 s on 16 vCPUs (Intel Xeon).", "Our DFT code, HSE06 DFPT permittivity and Born charges with their ground state (20 atoms, 36 k-points, further k-points of its own for the field's response, spin-polarised): 9.8 min on 32 vCPUs (Intel Xeon).", "Our DFT code, PBEsol+U single point, 13 runs (20 atoms, spin-polarised): from 10 s (36 k-points, light settings) to 58 s (150 k-points) on 4 vCPUs (Intel Xeon), summing to 4.6 min.", "Our DFT code, PBEsol+U single point (20 atoms, 256 k-points, spin-polarised): 16 s on 16 vCPUs (Intel Xeon).", "Our DFT code, PBEsol+U search for the lowest filling of the orbitals, 2 runs (20 atoms, 8 k-points, spin-polarised, light settings): 15 to 17 s each on 4 vCPUs (Intel Xeon).", "Our DFT code, PBEsol+U relaxation (20 atoms, 64 k-points, spin-polarised, 5 steps): 19 s on 16 vCPUs (Intel Xeon).", "Our DFT code, PBEsol+U single point with band energies (20 atoms, 150 k-points, bands at 67 k-points, spin-polarised): 22 s on 16 vCPUs (Intel Xeon).", "Our DFT code, PBEsol+U single point with band energies (20 atoms, 150 k-points, bands at 6 k-points, spin-polarised): 30 s on 4 vCPUs (Intel Xeon).", "Together these used 9.3 vCPU-hours."]}}